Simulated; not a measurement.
{"formula": "Ta2WRu5B2", "space_group": "P4/mbm", "property": "relaxed structure and formation energy", "method": {"name": "r²SCAN", "program": "dft", "known_error": "On alloys and other crystals with few anions or none in our tests, it missed measured formation enthalpies by 0.05 eV per atom and volumes by 1.5% on average. Its competing phases and elements may have used any of our builds. Put on one zero, their energies agreed within 0.13 meV per atom in nine of ten, but about one magnetic run in fifty ended in another state."}, "notes": ["A learned potential took the relaxation's first steps, and DFT finished it. No distortion of lower symmetry was looked for, except any that an order of spins or orbitals brings, so the crystal may be unstable against one.", "The values with spin–orbit coupling rest on a further run, with no atom moved. All the others leave it out.", "The hull is built from a list of measured and predicted phases of these elements, in the same method. Most of those were relaxed by a learned potential and then loosely by DFT, which in a few left the potential's cell as it was.", "In our tests the cohesive energies of 22 transition metals missed by 0.4 eV per atom on average, and a compound carries its elements' errors in proportion.", "The states at the Fermi level are averaged over about 0.1 eV.", "A label such as Ru1 counts that element's sites, in the structure's order.", "Our list of phases has no other structure of this formula, so none was compared."], "values": {"formation_energy_eV_per_atom": -0.455, "energy_above_hull_meV_per_atom": 0, "cohesive_energy_eV_per_atom": 7.23, "band_gap_eV": 0.0, "states_at_fermi_level_per_eV_per_atom": 0.23, "unenhanced_sommerfeld_coefficient_mJ_per_K2_per_mol_of_atoms": 0.54, "density_g_per_cm3": 13.63, "volume_Å3_per_atom": 13.06, "magnetic_order": "none", "formation_energy_with_spin_orbit_eV_per_atom": -0.452, "band_gap_with_spin_orbit_eV": 0.0, "states_at_fermi_level_with_spin_orbit_per_eV_per_atom": 0.23, "dimensions_of_bonding": 3, "is_polar": false, "nearest_neighbours_Å": {"Ru–B": 2.16, "W–Ru": 2.62, "Ta–B": 2.7}, "neighbours": {"Ta": "3 B (1 at 2.70 and 2 at 2.86 Å), 10 Ru (2 at 2.78, 4 at 2.82 and 4 at 2.93 Å), 2 Ta at 2.93 Å and 2 W at 3.48 Å", "W": "8 Ru at 2.62 Å, 2 W at 2.93 Å and 4 Ta at 3.48 Å", "Ru1": "4 B at 2.18 Å, 6 Ru (4 at 2.73 and 2 at 2.93 Å) and 4 Ta at 2.78 Å", "Ru2": "2 B at 2.16 Å (86° apart), 2 W at 2.62 Å, 6 Ru at 2.73 to 3.08 Å and 4 Ta (2 at 2.82 and 2 at 2.93 Å)", "B": "6 Ru (4 at 2.16 and 2 at 2.18 Å) and 3 Ta (1 at 2.70 and 2 at 2.86 Å)"}, "lowest_mixture_of_other_formulas": [{"formula": "Ta3Ru5B2", "space_group": "P4/mbm", "share_of_atoms": 0.667, "formation_energy_eV_per_atom": -0.583, "structure_is_from": "the Materials Project"}, {"formula": "WRu3", "space_group": "P6_3/mmc", "share_of_atoms": 0.133, "formation_energy_eV_per_atom": -0.051, "structure_is_from": "the Materials Project"}, {"formula": "W2RuB2", "space_group": "Pnnm", "share_of_atoms": 0.111, "formation_energy_eV_per_atom": -0.321, "structure_is_by_analogy": true}, {"formula": "WRu2B", "space_group": "C2/m", "share_of_atoms": 0.089, "formation_energy_eV_per_atom": -0.222, "structure_is_from": "our own calculations"}], "energy_above_that_mixture_meV_per_atom": -4}, "structure": {"cell": {"a": 9.438, "c": 2.933}, "sites": [["Ta", "4g", 0.1772, 0.6772, 0], ["W", "2a", 0, 0, 0], ["Ru", "2c", 0, 0.5, 0.5], ["Ru", "8j", 0.071, 0.2193, 0.5], ["B", "4g", 0.3793, 0.8793, 0]], "relaxed_in": "r²SCAN", "before_relaxation": {"source": "a calculated one from the Alexandria database", "space_group": "P4/mbm", "cell": {"a": 9.512, "c": 2.953}, "sites": [["Ta", "4g", 0.1771, 0.6771, 0], ["W", "2a", 0, 0, 0], ["Ru", "2c", 0, 0.5, 0.5], ["Ru", "8j", 0.071, 0.2195, 0.5], ["B", "4g", 0.3793, 0.8793, 0]]}}, "notes_on_the_results": {"notes": ["The formation energy is relative to bcc Ta, bcc W, hcp Ru and α-rhombohedral B.", "No lower state came from starting with parallel or opposed spins.", "Its electrons could fill whole bands, but these overlap the next by at least 1.63 eV."]}, "run_times": {"relaxation_and_ground_state": ["The learned potential PET-MAD, first guess at the structure, which DFT may not use (20 atoms): 12 s on 4 vCPUs (AMD EPYC).", "r²SCAN single point, 7 runs (20 atoms): from 15 s (126 k-points, light settings) to 40 s (126 k-points, spin-polarised, light settings) on 4 vCPUs (Intel Xeon), summing to 3.1 min.", "r²SCAN single point, 5 runs: from 9 s (20 atoms, 126 k-points, spin-polarised, light settings) to 23 s (40 atoms, 72 k-points, spin-polarised, light settings) on 16 vCPUs (AMD EPYC), summing to 83 s.", "r²SCAN relaxation (20 atoms, 144 k-points, 6 steps): 12 s on 16 vCPUs (AMD EPYC).", "r²SCAN single point with band energies (20 atoms, 162 k-points, bands at 114 k-points): 16 s on 16 vCPUs (AMD EPYC).", "r²SCAN single point with density of states (20 atoms, 90 k-points, 720-point k-mesh for the density of states): 9 s on 16 vCPUs (AMD EPYC).", "r²SCAN+SOC single point with density of states (20 atoms, 90 k-points, 720-point k-mesh for the density of states): 43 s on 16 vCPUs (AMD EPYC).", "Together these used 57 vCPU-minutes."]}}